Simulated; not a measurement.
{"formula": "ZrCuSiP", "space_group": "P4/nmm", "property": "Bader charges", "method": {"name": "r²SCAN, with Bader's analysis of the density", "program": "our DFT code", "known_error": "In our tests on over 100 crystals, our DFT code's and VASP's mean charges of an element differed by 0.01 e in the median, and by about 0.3 e at most, in perchlorates, where our DFT code's match a calculation with all the electrons."}, "notes": ["A Bader charge is not an oxidation state: in a salt it's usually smaller, and in an alloy it also counts how the atoms share the space.", "Our own script averages the atoms' charges, and gives any maximum of the density on a bond between two like atoms of a non-metal or metalloid to those atoms.", "Electrons between the atoms, as in an electride, count as an atom's unless the density has a maximum there."], "values": {"mean_charges_e": {"Zr": 1.64, "Cu": 0.17, "Si": -0.6, "P": -1.2}, "mean_basin_volumes_Å3": {"Zr": 13.3, "Cu": 11.2, "Si": 17.8, "P": 18.5}}, "structure": {"origin_choice": 2, "cell": {"a": 3.578, "c": 9.511}, "sites": [["Zr", "2c", 0.25, 0.25, 0.2714], ["Cu", "2a", 0.75, 0.25, 0], ["Si", "2b", 0.75, 0.25, 0.5], ["P", "2c", 0.25, 0.25, 0.831]], "relaxed_in": "r²SCAN", "starting_structure": "a calculated one from the Materials Project"}, "ground_state": {"method": "r²SCAN", "program": "our DFT code", "energy_above_hull_meV_per_atom": 18, "magnetic_order": "none"}, "run_times": {"this_property": ["Our DFT code, r²SCAN single point with Bader charges (8 atoms, 726 k-points): 11 s on 4 vCPUs (AMD EPYC)."]}}